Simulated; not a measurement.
{"formula": "C2H2BrN3Zn", "space_group": "P2_1/c", "property": "spin–orbit splittings at the band edges", "method": {"name": "r²SCAN with spin–orbit coupling", "program": "dft", "known_error": "In our tests on 11 semiconductors with no atom heavier than tellurium, r²SCAN's split-off energies were typically 5% under the measured ones (in Carrier and Wei, arXiv:cond-mat/0403409), while its gaps are usually too narrow, and its spin splittings have had only one test against measurement (Sakano et al., arXiv:1205.3005)."}, "notes": ["The bands, and so the gap, were made self-consistent with spin–orbit coupling, with no atom moved.", "The crystal has an inversion, which with time reversal keeps every level twofold, so no band's spins are split.", "Coordinates of k are in the reciprocal axes of the conventional cell.", "The remaining notes are on the crystal's structure and ground state.", "The gap in r²SCAN+rVV10 is typically 20 to 30% too narrow, by our tests."], "values": {"r²SCAN_gap_without_the_coupling_eV": 4.84, "r²SCAN_gap_with_the_coupling_eV": 4.77, "valence_top_at": "near k = (0.04, 0, 0.25)", "conduction_bottom_at": "near k = (0, 0.42, 0)", "valence_spin_splitting_meV": 0, "valence_spin_splitting_coefficient_α_eV_Å": 0, "conduction_spin_splitting_meV": 0, "conduction_spin_splitting_coefficient_α_eV_Å": 0}, "structure": {"cell": {"a": 6.256, "b": 9.613, "c": 9.727, "beta": 115.69}, "sites": [["Zn", "4e", 0.2287, 0.0739, 0.1806], ["C", "4e", 0.0402, 0.6793, 0.7732], ["C", "4e", 0.2364, 0.2506, 0.4336], ["N", "4e", 0.0419, 0.5974, 0.6647], ["N", "4e", 0.1309, 0.2239, 0.2834], ["N", "4e", 0.137, 0.1428, 0.9691], ["H", "4e", 0.1589, 0.6667, 0.8928], ["H", "4e", 0.3814, 0.1912, 0.5164], ["Br", "4e", 0.3588, 0.5495, 0.181]], "relaxed_in": "r²SCAN+rVV10", "starting_structure": "a measured one from the Crystallography Open Database"}, "ground_state": {"method": "r²SCAN+rVV10", "program": "dft", "energy_above_hull_meV_per_atom": 115, "magnetic_order": "none"}, "notes_on_the_results": {"notes": ["Without the coupling, neither edge is a threefold level that lies clear of the other bands, so no split-off energy is given."]}, "run_times": {"this_property": ["r²SCAN single point (36 atoms, 20 k-points): 20 s on 4 vCPUs (AMD EPYC).", "r²SCAN single point (36 atoms, 72 k-points): 12 s on 16 vCPUs (AMD EPYC).", "r²SCAN single point with band energies, 3 runs (36 atoms, 20 k-points): from 9 s (bands at 21 k-points) to 20 s (bands at 72 k-points) on 16 vCPUs (AMD EPYC), summing to 40 s.", "r²SCAN+SOC single point with band energies (36 atoms, 20 k-points, with a search for the band edges over many further k-points): 32 s on 16 vCPUs (AMD EPYC).", "Together these used 24 vCPU-minutes."]}}